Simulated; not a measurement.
{"material": "amorphous Si₈₄Al₁₆ oxide", "nominal_atomic_percent": {"Al": 5.48, "O": 65.75, "Si": 28.77}, "how_its_cells_were_made": "The learned potential PET-MAD-S 1.6 cooled 6 melts of about 101 atoms (starting temperature 4300 to 4500 K) at 94 to 99 K/ps, with its pressure corrected to DFT's, to 45% of their starting temperature, and then to 300 K in a few ps. VASP, in r²SCAN+rVV10 without spin, then relaxed each glass's atoms and volume at 0 K. Springs kept the hot anions from pairing. So fast a quench leaves more disorder than a real glass has, and the composition may really crystallise or unmix.", "cell": "Number 4 of 6. One cell's values scatter about the glass's.", "atoms_in_the_cell": {"Al": 6, "O": 65, "Si": 28}, "structure": {"method": "A learned potential's quench, last relaxed in r²SCAN+rVV10 by our DFT code.", "cubic_cell_side_angstrom": 11.343, "positions_angstrom": {"Al": [[6.12, 3.29, 0.87], [9.24, 11.1, 0.85], [10.48, 11.25, 7.09], [8.8, 8.64, 0.01], [0.87, 0.89, 0.68], [6.1, 6.34, 6.5]], "O": [[3.47, 9.27, 1.46], [3.74, 2.6, 3.44], [1.91, 10.62, 9.28], [3.28, 6.64, 0.93], [8.36, 0.7, 1.93], [9.4, 3.02, 2.74], [4.04, 1.67, 9.32], [2.0, 1.52, 7.85], [10.62, 0.71, 3.14], [1.25, 8.48, 5.33], [8.62, 0.81, 9.39], [5.88, 2.08, 11.05], [3.93, 5.29, 3.1], [6.97, 1.51, 6.64], [4.38, 1.78, 6.72], [1.07, 8.04, 1.23], [4.16, 9.41, 8.51], [6.64, 6.12, 4.87], [5.97, 8.01, 7.02], [1.51, 4.14, 3.2], [7.11, 5.5, 7.66], [11.16, 10.71, 5.64], [6.16, 0.11, 9.34], [10.4, 0.85, 0.0], [2.65, 8.4, 10.45], [9.98, 4.78, 0.76], [0.88, 2.07, 4.72], [4.64, 5.42, 6.4], [1.79, 8.4, 7.96], [1.4, 1.65, 2.12], [9.56, 1.33, 6.82], [11.12, 0.83, 8.79], [7.84, 9.61, 8.63], [6.04, 9.59, 1.8], [8.38, 1.22, 4.47], [2.18, 6.27, 6.6], [9.85, 3.04, 10.0], [9.23, 6.03, 4.87], [8.92, 7.37, 7.78], [5.52, 7.04, 2.18], [8.72, 5.42, 9.76], [3.65, 8.58, 6.11], [9.93, 9.45, 1.16], [8.09, 10.34, 11.07], [9.73, 8.29, 10.01], [5.52, 1.0, 4.55], [4.55, 11.07, 11.25], [4.45, 0.3, 2.36], [2.58, 4.1, 5.27], [0.87, 10.58, 1.09], [11.16, 4.4, 5.36], [7.55, 7.72, 0.67], [10.26, 9.76, 7.88], [8.61, 3.5, 5.62], [7.74, 7.86, 3.26], [5.17, 4.73, 0.84], [1.63, 10.97, 3.95], [6.1, 2.5, 2.41], [7.9, 3.76, 0.53], [11.25, 9.21, 3.31], [3.08, 3.85, 7.81], [8.07, 5.33, 2.69], [1.51, 1.54, 10.56], [5.39, 10.62, 6.53], [9.73, 5.02, 7.38]], "Si": [[0.66, 9.82, 4.62], [9.15, 4.28, 10.78], [8.37, 1.91, 5.94], [6.71, 8.09, 1.99], [1.43, 0.79, 9.16], [8.56, 5.84, 8.16], [2.66, 9.2, 9.07], [5.12, 0.92, 10.29], [2.62, 8.1, 0.69], [5.01, 1.59, 3.16], [3.11, 4.04, 3.57], [0.17, 9.3, 1.73], [3.17, 4.98, 6.64], [9.25, 8.74, 8.54], [7.9, 6.38, 3.97], [4.87, 9.15, 7.04], [7.62, 10.89, 9.56], [4.51, 5.91, 1.69], [10.0, 1.44, 9.85], [9.62, 4.75, 5.8], [0.99, 3.65, 4.66], [3.45, 2.26, 7.93], [9.15, 1.43, 3.1], [0.87, 0.99, 3.48], [4.65, 10.38, 1.39], [5.57, 0.84, 6.14], [2.22, 7.91, 6.48], [8.88, 4.26, 1.87]]}}, "density": {"method": "The volume that VASP's r²SCAN+rVV10 gave after the learned potential's quench.", "known_error": "It was 4% from the measured density (root mean square) in 45 oxide glasses and dense films.", "g_per_cm3": 2.26}, "thermal_conductivity": {"method": "Calculated by the harmonic theory of Allen and Feldman, in r²SCAN+rVV10 without spin, by our plane-wave PAW DFT code. That relaxed the cell's atoms again at its volume, to 0.003 eV/Å, and found its force constants by perturbation theory, at 500 eV and Γ. They were interpolated to 4×4×4 wavevectors, with the long-ranged forces of the Born charges. A mode's diffusivity sums its couplings to the others by the heat flux, and we gave that sum's delta function a Gaussian's standard deviation of 1.5 meV, which is four spacings of the lower half of the modes. The modes have Bose–Einstein statistics, and the structure is frozen at every temperature. Anharmonicity, the long free paths of sound waves, any electrons' heat and a film's interfaces are left out.", "known_error": "It usually reads low, and it failed its check on films. For about 55 bulk oxide glasses at room temperature, it gave a median 0.8 of the measured value, and 0.65 to 1.1 for eight in ten. About a quarter of those were measured as diffusivities, which we multiplied by our own heat capacities. For 19 oxide and nitride films the median was 0.8 too, but that range was 0.5 to 1.6, and it predicted the changes between one laboratory's films no better than assuming none. In–Zn and In–Ga–Zn oxides read 0.45 to 0.75, and no oxide of Hf or Zr could be checked. Other temperatures are nearly unchecked, and the cold values can be much lower still, as Si₃N₄'s was at 100 K.", "at_300_k_w_per_m_k": 0.951, "along_x_y_and_z_at_300_k_w_per_m_k": [0.77, 1.06, 1.02], "by_temperature_w_per_m_k": {"100 K": 0.469, "150 K": 0.654, "200 K": 0.784, "250 K": 0.879, "300 K": 0.951, "400 K": 1.05, "500 K": 1.11, "600 K": 1.15}}, "dielectric_response": {"method": "Perturbation theory in r²SCAN+rVV10 by our DFT code, on a shifted 2×2×2 mesh, with the ions' part from the harmonic modes at Γ. One soft mode can dominate that part in a cell.", "known_error": "These weren't themselves checked against measurements. In 356 oxide cells both constants were a median 2% above those of a method in VASP, whose static constant erred by about 25% against measured oxides. That one was 1.6 to 1.8 times too high for five of nine films with much La or Zr, and only 0.4 to 0.6 of the four highest measured constants, those of Nb₂O₅, SrTa₂O₆, LaLuO₃ and a bismuth borate.", "electronic_dielectric_constant": 2.19, "static_dielectric_constant": 4.12, "mean_born_charges_e": {"Al": 2.6, "O": -1.61, "Si": 3.18}}, "run_times": ["r²SCAN+rVV10 relaxation, perturbation theory with a field and Allen–Feldman sums in our DFT code (99 atoms): 434 s on 16 vCPUs (AMD EPYC)."]}